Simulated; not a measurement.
{"formula": "TiVRuAl", "space_group": "F-43m", "property": "Mössbauer parameters", "of": {"nucleus": "99Ru"}, "method": {"name": "r²SCAN", "program": "dft", "known_error": "In our tests its isomer shifts missed 11 measured ones by 0.06 mm/s on average, of a range of 1.9."}, "notes": ["The parameters are for atoms at rest. Velocities are for the γ ray of 89.4 keV.", "The hyperfine field rests on the calculated magnetic order, leaves out its orbital and dipolar parts, which can be as large, and isn't given as a value. In our tests on two oxides, with parallel spins, it was 0.9 and 2.9 times the measured one.", "The isomer shift is against Ru metal, from the density at the nucleus by a straight line that is fitted to the measured shifts of 11 sites. Four of those are complex ions, which we calculated in salts of our own choice.", "The remaining notes are on the crystal's structure and ground state.", "r²SCAN can give a metal moments that are too large, or that the real one lacks, and can choose the wrong order."], "values": {"sites": {"Ru": {"isomer_shift_mm_per_s": -0.13, "quadrupole_coupling_mm_per_s": 0, "contact_hyperfine_field_T": null}}}, "structure": {"cell": {"a": 6.142}, "sites": [["Ti", "4a", 0, 0, 0], ["V", "4c", 0.25, 0.25, 0.25], ["Ru", "4d", 0.75, 0.75, 0.75], ["Al", "4b", 0.5, 0.5, 0.5]], "relaxed_in": "r²SCAN", "starting_structure": "a calculated one from the Alexandria database"}, "ground_state": {"method": "r²SCAN", "program": "dft", "energy_above_hull_meV_per_atom": 46, "magnetic_order": "ferromagnetic"}, "notes_on_the_results": {"notes": ["At Ru the calculation gives a contact hyperfine field of −22.6 T, counted as positive along the crystal's net spin moment.", "By Löwdin's projections, Ru's d orbitals hold 7.48 electrons. These counts move charge from anions to cations, so they compare only between sites with like neighbours, and to about 0.03 electron."]}, "run_times": {"this_property": ["r²SCAN single point with electric field gradients (4 atoms, 26×26×26 k-mesh, spin-polarised): 35 s on 16 vCPUs (AMD EPYC).", "r²SCAN single point with electric field gradients (4 atoms, 19×19×19 k-mesh, spin-polarised): 88 s on 4 vCPUs (Intel Xeon).", "r²SCAN single point (4 atoms, 16×16×16 k-mesh, spin-polarised): 48 s on 4 vCPUs (Intel Xeon).", "Together these used 18 vCPU-minutes."]}}